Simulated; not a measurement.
{"formula": "BaRuAl3", "space_group": "Pm-3m", "property": "optical response and colour of a metal", "method": {"name": "r²SCAN", "program": "dft", "known_error": "In our tests on 21 metals, its reflectance near 633 nm missed the measured one by 4 percentage points in the median, but by 19 to 28 in copper, TiN and AuAl₂, and in an earlier test by 38 in VN."}, "notes": ["The spectrum is that of independent particles, without local fields or spin–orbit coupling. The free electrons' damping isn't calculated, but taken as 0.1 eV. The transitions between bands are smeared by 0.1 eV, and their lifetimes, which would smooth peaks and dips, are left out.", "A reflectance is a flat surface's at normal incidence, and the colour is that of its mirror reflection in daylight. They and ε are means over polarisations. The film is free-standing and has that mean ε, and the sunlight is AM1.5G. The sphere is far smaller than the wavelength, and a value for a range is a mean over photon energy.", "The lowest plasmon is taken as the first energy at which ε₁ rises through zero with an ε₂ under 2, or under 5 if that zero is sharp. The strongest peak of energy loss can lie far higher. Over 8 eV ε₁ often grazes zero, so the plasmon can be many eV wide, and another zero could have counted. Its energy hasn't been tested against measurement."], "structure": {"cell": {"a": 4.825}, "sites": [["Ba", "1a", 0, 0, 0], ["Ru", "1b", 0.5, 0.5, 0.5], ["Al", "3c", 0, 0.5, 0.5]], "relaxed_in": "r²SCAN", "starting_structure": "a calculated one from the Alexandria database"}, "values": {"unscreened_plasma_energy_of_free_electrons_eV": 3.02, "lowest_plasmon_eV": 12.66, "interband_onset_eV": null, "reflectance_percent": {"450 nm": 46, "550 nm": 42, "633 nm": 38, "650 nm": 38}, "permittivity_at_633_nm": {"ε1": 13, "ε2": 9.1}, "interband_ε2": {"0.5 eV": 6.7, "0.75 eV": 6.1, "1 eV": 6.1, "1.25 eV": 6.4, "1.5 eV": 6.5, "2 eV": 9.4, "3 eV": 15, "5 eV": 10}, "colour_CIELAB": {"L*": 71, "a*": -2, "b*": -4, "C*": 5}, "sunlight_absorbed_by_an_opaque_piece_percent": 61, "daylight_through_a_10_nm_film_percent": 30, "absorption_of_a_small_sphere_in_water_um2_per_um3": {"400 to 700 nm": 9.3, "700 to 1350 nm": 4.7}, "mean_interband_ε2_from_800_to_2500_nm": 6.3}, "ground_state": {"method": "r²SCAN", "program": "dft", "energy_above_hull_meV_per_atom": 91, "magnetic_order": "none"}, "notes_on_the_results": {"notes": ["The mean ε₁ first rises through zero at 0.76 eV, but with an ε₂ of 8.1 that is too damped to count as a plasmon. The lowest zero that is sharp, or has little loss, is the plasmon at 12.66 eV.", "Up to 8 eV, the mean ε₂ of the transitions between bands has local peaks of 17 at 2.7 eV and 12 at 4.8 eV. It is already over 1 at 0.3 eV, the lowest energy that is looked at, so no onset is given. A clear window, in which it stays under 1 just above the plasmon, is looked for only where the plasmon lies under 5 eV.", "Between 0.5 and 5 eV, a small sphere of it in water absorbs with its most prominent peak at 0.73 eV, where its cross-section for each volume is 8.7 μm² per μm³ and ε is −1.4 + 8.4i. By 5 eV that cross-section has risen further, to 53. The sphere's plasmon needs ε₁ near −3.5 and a small ε₂."]}, "run_times": {"this_property": ["r²SCAN single point with independent-particle optics (5 atoms, 9×9×9 k-mesh, 62 bands, k·p interpolation between the k-points): 22 s on 4 vCPUs (Intel Xeon)."]}}